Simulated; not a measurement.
{"material": "amorphous SiO₂/largely crystalline HfO₂ with an oxide layer of 75% Na and 25% Ti", "family": "dipole layers between amorphous silica and largely crystalline hafnia", "design": {"dopant": "Ti", "codopant": "Na", "share": 75}, "added_cations_1e14_per_cm2": {"Na": 5.44, "Ti": 1.81}, "method": "Learned potentials made this structure. NEP89 quenched the two films, and PET-MAD relaxed them, and then, with every mass set to 25 u, melted the middle of the stack at 5000 K, held it at 3200 K for 4.5 ps, cooled it to 1400 K in 9 ps and then to 100 K, and relaxed it. r²SCAN at 500 eV (PAW, Γ point, dipole correction) then relaxed it for up to 12 steps, towards 0.12 eV/Å. Atoms tagged 0 stayed where the potentials put them, and those tagged 2 moved as one body. The undoped stacks' and crystalline oxides' values were calculated beforehand in the DFT code, with the same PAW files. A threshold shift is the vacuum step of a blank, which is the same stack with a layer of HfO₂, less this stack's.", "check_against_measurements": "This method missed its check: for six elements, differences between mean shifts were 0.32 V off, where 0.25 was allowed and predicting no change gives 0.44. That supports a large change's direction, and not its size. The other quantities are unchecked. No measured shift was compared for Na. Measured with Ti alone, in other stacks: about +0.25 V for 1 nm of its oxide (Maeng et al., Applied Physics Letters 96, 082905, 2010).", "limits": "There is no silicon channel, gate metal or fixed charge, and the layer was put at the interface by hand. The potentials have no explicit long-range electrostatics. PET-MAD's energies favour large dipoles more than r²SCAN's do, so it probably exaggerates differences between layers. The slab's free faces can set its gap. The melt's height is fixed by an assumed volume for each oxide, which the added thickness mostly repeats.", "note": "This is one small glass. Its step scatters from glass to glass by 0.6 to 1.2 V, depending on the layer, so only the mean of many is a prediction. A state's shares are as the DFT code divides it among the atoms, and another division would give other shares.", "zero_of_the_shifts": "The blank only adds HfO₂ to HfO₂, which should shift nothing, yet its vacuum step lies 0.26 ± 0.05 V from that of the stack with no layer, for an unknown cause. So the zero of these shifts is unsure by about that much, and those from the blank were mostly more negative than the measured ones.", "threshold_shift_of_all_cells_V": {"mean": -1.309, "standard_error": 0.075, "cells": 128, "mean_from_the_stack_with_no_layer": -1.045}, "r2SCAN": {"vacuum_step_hafnia_less_silica_eV": -0.965, "slab_gap_eV": 3.729, "highest_filled_state_shares": {"O": 0.95, "Si": 0.0, "Hf": 0.05, "Na": 0.0, "Ti": 0.0}, "lowest_empty_state_shares": {"O": 0.22, "Si": 0.01, "Hf": 0.05, "Na": 0.0, "Ti": 0.72}, "threshold_shift_V": 0.217, "largest_force_left_eV_per_angstrom": 0.081, "dopants": {"Na": {"effective_coordination_number": 4.41, "oxygen_bond_angstrom": 2.371, "share_of_its_oxygens_on_Si": 0.5, "share_of_its_oxygens_on_Hf": 0.62}, "Ti": {"effective_coordination_number": 3.89, "oxygen_bond_angstrom": 1.817, "share_of_its_oxygens_on_Si": 0.38, "share_of_its_oxygens_on_Hf": 0.62}}, "Si_O_Si_bridges": 43, "oxygens_on_one_Si": 10, "O_O_bonds": 0}, "structure_from_the_learned_potentials": {"cell_angstrom": [10.5, 10.5, 28.0], "elements": "O Si Si O Si Si O O O O O O O O Si Si O Si O O Si O Si O O O O O O O O O Si Si Si Si O Si O O O O O O O O O Si Si Si O O Si O Si Si Si O O Si O Si O O O O O O O O Si O O O O Hf O Hf Hf O O Hf O O Hf O O O O O O O O O Hf O O O O Hf Hf O Hf Hf Hf O O Hf O Hf O O Hf Hf Hf O Hf O Hf Hf O Hf O O O O O O O O O O O O Hf O O Hf O O Hf Hf O O Na Na Na O Na Ti O O O Na O O Na O Ti", "tags": "001111010100100111101010100001111000001110011111100001000101111000001001212112212111211222221112121212211222212222211212111111122121111222211212111111111111111", "positions_angstrom": [[3.792, 8.636, 7.697], [7.759, 6.128, 5.964], [9.86, 1.235, 9.56], [6.893, 9.412, 14.617], [0.226, 8.678, 9.047], [1.91, 9.649, 11.265], [2.529, 9.743, 5.768], [4.18, 5.006, 9.904], [0.84, 8.974, 7.571], [9.762, 7.364, 9.005], [9.82, 1.981, 8.099], [0.315, 0.647, 6.079], [1.397, 8.438, 10.183], [5.934, 2.507, 5.673], [5.158, 8.145, 8.438], [7.355, 0.527, 11.246], [8.506, 4.945, 12.439], [3.154, 1.178, 9.134], [2.403, 2.05, 15.572], [5.305, 6.587, 8.056], [1.734, 2.739, 11.109], [7.894, 6.068, 7.575], [5.117, 3.991, 10.864], [7.062, 10.428, 5.627], [5.951, 2.969, 9.911], [6.581, 5.103, 5.515], [7.075, 1.338, 7.825], [5.059, 8.904, 5.39], [7.426, 7.683, 5.555], [5.359, 8.276, 10.041], [5.738, 7.673, 12.485], [6.145, 0.462, 10.187], [7.821, 5.449, 11.067], [0.003, 4.905, 6.102], [1.467, 10.311, 6.852], [2.9, 5.617, 5.897], [6.392, 8.9, 7.695], [5.436, 4.038, 5.981], [2.767, 6.34, 12.764], [4.461, 1.043, 14.346], [8.511, 1.344, 10.465], [0.161, 3.307, 5.949], [8.515, 2.015, 5.776], [6.316, 4.988, 11.284], [2.18, 2.038, 12.488], [0.447, 2.04, 10.427], [2.882, 2.59, 9.919], [9.249, 5.874, 13.567], [6.041, 1.599, 9.054], [7.073, 1.446, 6.207], [10.377, 5.223, 7.701], [4.625, 1.343, 8.405], [3.629, 8.592, 6.061], [8.71, 4.956, 9.806], [6.535, 8.962, 6.056], [9.963, 1.967, 6.479], [4.356, 5.309, 8.32], [1.484, 4.344, 11.396], [9.2, 5.596, 5.381], [1.56, 5.236, 12.778], [2.894, 0.044, 10.273], [6.558, 8.14, 11.192], [10.021, 10.113, 9.396], [1.372, 5.433, 5.429], [4.016, 4.548, 5.31], [2.956, 5.472, 7.522], [5.168, 4.098, 7.596], [2.117, 0.875, 7.926], [9.379, 5.03, 14.902], [3.246, 7.139, 5.489], [9.157, 5.873, 8.554], [7.018, 1.233, 12.64], [4.434, 7.524, 22.69], [2.603, 9.622, 16.872], [0.936, 10.339, 22.646], [6.378, 0.21, 18.595], [2.738, 7.192, 17.677], [0.936, 3.719, 21.156], [4.436, 8.97, 21.168], [7.688, 7.045, 10.806], [6.188, 5.134, 20.674], [2.488, 5.345, 18.456], [8.392, 7.218, 13.767], [8.162, 1.062, 18.503], [4.435, 3.718, 21.158], [4.672, 3.56, 15.597], [5.404, 10.202, 16.829], [6.187, 10.384, 20.684], [0.935, 5.084, 22.631], [7.933, 10.338, 22.645], [7.938, 5.085, 22.631], [2.686, 5.133, 20.675], [0.715, 1.064, 18.41], [7.865, 9.098, 19.033], [2.446, 0.021, 18.646], [7.933, 2.28, 22.686], [0.672, 10.159, 12.083], [7.933, 7.525, 22.689], [5.716, 6.985, 17.185], [6.184, 6.38, 22.261], [6.408, 7.51, 14.344], [4.433, 2.278, 22.689], [0.936, 8.972, 21.171], [4.562, 1.697, 16.446], [3.332, 2.899, 13.935], [2.686, 2.604, 20.873], [9.686, 7.858, 20.879], [7.935, 8.972, 21.17], [9.684, 10.384, 20.689], [5.784, 5.002, 16.761], [6.184, 7.857, 20.878], [2.684, 10.385, 20.686], [9.684, 6.379, 22.261], [9.684, 1.137, 22.27], [2.685, 6.38, 22.261], [3.191, 1.73, 17.986], [1.36, 2.689, 17.265], [0.935, 2.281, 22.685], [9.6, 10.237, 18.518], [6.184, 1.133, 22.268], [10.028, 9.526, 16.724], [0.958, 8.19, 16.885], [1.493, 8.08, 14.858], [5.777, 2.01, 18.008], [4.397, 9.345, 19.013], [4.352, 7.966, 14.964], [9.984, 2.955, 16.772], [9.684, 2.605, 20.875], [4.439, 10.336, 22.642], [6.721, 1.787, 15.376], [4.436, 5.084, 22.631], [6.281, 5.617, 14.921], [1.212, 3.808, 19.072], [10.3, 6.695, 17.49], [4.338, 8.428, 17.098], [9.686, 5.133, 20.673], [6.183, 2.605, 20.874], [7.934, 3.72, 21.156], [2.686, 7.859, 20.878], [4.277, 4.685, 18.204], [9.721, 4.923, 16.799], [2.685, 1.135, 22.268], [0.922, 9.051, 19.002], [0.935, 7.525, 22.69], [9.554, 8.812, 12.683], [1.311, 0.453, 14.1], [3.387, 7.097, 10.808], [7.545, 9.415, 11.493], [6.704, 3.683, 13.662], [2.903, 7.865, 13.806], [7.704, 4.784, 17.384], [0.214, 6.159, 12.914], [1.506, 4.7, 16.811], [7.486, 6.838, 18.766], [1.917, 4.296, 14.007], [4.503, 3.517, 12.263], [7.881, 2.504, 17.016], [2.966, 8.974, 12.343], [6.266, 0.574, 14.247]]}, "structure_after_r2SCAN": {"cell_angstrom": [10.5, 10.5, 28.0], "elements": "O Si Si O Si Si O O O O O O O O Si Si O Si O O Si O Si O O O O O O O O O Si Si Si Si O Si O O O O O O O O O Si Si Si O O Si O Si Si Si O O Si O Si O O O O O O O O Si O O O O Hf O Hf Hf O O Hf O O Hf O O O O O O O O O Hf O O O O Hf Hf O Hf Hf Hf O O Hf O Hf O O Hf Hf Hf O Hf O Hf Hf O Hf O O O O O O O O O O O O Hf O O Hf O O Hf Hf O O Na Na Na O Na Ti O O O Na O O Na O Ti", "tags": "001111010100100111101010100001111000001110011111100001000101111000001001212112212111211222221112121212211222212222211212111111122121111222211212111111111111111", "positions_angstrom": [[3.792, 8.636, 7.697], [7.759, 6.128, 5.964], [9.885, 1.247, 9.556], [7.258, 9.428, 14.512], [0.217, 8.683, 9.05], [1.889, 9.653, 11.268], [2.529, 9.743, 5.768], [4.238, 5.027, 9.91], [0.84, 8.974, 7.571], [9.762, 7.368, 8.99], [9.82, 1.981, 8.099], [0.315, 0.647, 6.079], [1.388, 8.449, 10.181], [5.934, 2.507, 5.673], [5.158, 8.145, 8.438], [7.391, 0.526, 11.198], [8.681, 5.033, 12.353], [3.157, 1.172, 9.128], [2.632, 2.045, 15.512], [5.305, 6.587, 8.056], [1.78, 2.726, 11.099], [7.894, 6.068, 7.575], [5.2, 4.01, 10.83], [7.062, 10.428, 5.627], [6.015, 3.025, 9.831], [6.581, 5.103, 5.515], [7.075, 1.338, 7.825], [5.059, 8.904, 5.39], [7.426, 7.683, 5.555], [5.354, 8.29, 10.042], [5.864, 7.727, 12.533], [6.115, 0.521, 10.22], [7.875, 5.471, 11.036], [0.003, 4.905, 6.102], [1.467, 10.311, 6.852], [2.9, 5.617, 5.897], [6.392, 8.9, 7.695], [5.436, 4.038, 5.981], [2.993, 6.311, 12.636], [4.666, 1.042, 14.284], [8.509, 1.366, 10.398], [0.161, 3.307, 5.949], [8.515, 2.015, 5.776], [6.416, 4.928, 11.35], [2.254, 2.024, 12.472], [0.47, 2.037, 10.442], [2.894, 2.591, 9.885], [9.466, 5.943, 13.454], [6.043, 1.618, 9.046], [7.073, 1.446, 6.207], [10.377, 5.223, 7.701], [4.625, 1.343, 8.405], [3.629, 8.592, 6.061], [8.721, 4.924, 9.771], [6.535, 8.962, 6.056], [9.963, 1.967, 6.479], [4.356, 5.309, 8.32], [1.574, 4.334, 11.364], [9.2, 5.596, 5.381], [1.747, 5.254, 12.713], [2.864, 0.051, 10.265], [6.582, 8.147, 11.173], [10.042, 10.129, 9.391], [1.372, 5.433, 5.429], [4.016, 4.548, 5.31], [2.956, 5.472, 7.522], [5.168, 4.098, 7.596], [2.117, 0.875, 7.926], [9.659, 5.014, 14.735], [3.246, 7.139, 5.489], [9.157, 5.873, 8.554], [7.165, 1.223, 12.62], [4.753, 7.531, 22.542], [2.893, 9.666, 16.718], [1.256, 10.345, 22.497], [6.674, 0.217, 18.448], [3.023, 7.231, 17.534], [1.255, 3.725, 21.007], [4.756, 8.977, 21.02], [7.652, 7.032, 10.696], [6.508, 5.14, 20.525], [2.808, 5.395, 18.334], [8.605, 7.261, 13.746], [8.449, 1.102, 18.346], [4.755, 3.724, 21.009], [4.895, 3.588, 15.484], [5.687, 10.238, 16.654], [6.507, 10.39, 20.535], [1.254, 5.091, 22.482], [8.253, 10.344, 22.496], [8.257, 5.092, 22.482], [3.006, 5.139, 20.526], [1.019, 1.097, 18.334], [8.194, 9.133, 18.869], [2.745, 0.044, 18.515], [8.253, 2.287, 22.538], [0.685, 10.15, 12.141], [8.253, 7.532, 22.54], [6.128, 7.118, 16.698], [6.504, 6.387, 22.112], [6.621, 7.515, 14.395], [4.753, 2.285, 22.54], [1.255, 8.979, 21.022], [4.81, 1.749, 16.345], [3.484, 2.887, 13.852], [3.006, 2.61, 20.725], [10.005, 7.864, 20.73], [8.255, 8.978, 21.021], [10.004, 10.391, 20.54], [6.097, 5.051, 16.524], [6.504, 7.864, 20.729], [3.004, 10.391, 20.538], [10.004, 6.386, 22.112], [10.003, 1.143, 22.121], [3.005, 6.386, 22.112], [3.471, 1.77, 17.908], [1.621, 2.716, 17.192], [1.255, 2.287, 22.536], [9.898, 10.307, 18.37], [6.504, 1.14, 22.119], [10.346, 9.607, 16.56], [1.219, 8.213, 16.767], [1.738, 8.032, 14.768], [6.043, 2.01, 17.913], [4.713, 9.353, 18.847], [4.557, 8.073, 14.84], [10.256, 2.967, 16.672], [10.004, 2.612, 20.726], [4.759, 10.343, 22.494], [6.946, 1.823, 15.299], [4.756, 5.09, 22.482], [6.534, 5.539, 14.656], [1.543, 3.84, 18.947], [10.468, 6.765, 17.307], [4.599, 8.481, 16.928], [10.006, 5.139, 20.524], [6.503, 2.611, 20.726], [8.254, 3.726, 21.007], [3.006, 7.865, 20.73], [4.607, 4.834, 17.998], [10.041, 4.937, 16.604], [3.005, 1.142, 22.12], [1.223, 9.064, 18.84], [1.255, 7.531, 22.541], [9.381, 9.284, 13.182], [1.621, 0.336, 14.145], [3.269, 7.125, 10.632], [7.594, 9.42, 11.391], [6.942, 3.6, 13.488], [3.124, 7.84, 13.683], [8.0, 4.847, 17.16], [0.436, 6.217, 12.82], [1.76, 4.758, 16.717], [8.163, 6.959, 18.311], [2.125, 4.33, 13.953], [4.58, 3.454, 12.186], [8.137, 2.572, 16.902], [3.018, 8.984, 12.271], [6.467, 0.548, 14.239]]}, "run_times": ["melt and quench of 2 cells with the learned potential PET-MAD, 64 runs (159 atoms): 2,550 to 6,234 s each on 4 vCPUs (AMD EPYC, Intel Xeon).", "r²SCAN relaxation, 128 runs (159 atoms): 99 to 938 s each on 16 vCPUs (AMD EPYC, Intel Xeon).", "HSE06 single point, 4 runs (159 atoms): 542 to 815 s each on 16 vCPUs (AMD EPYC, Intel Xeon)."]}